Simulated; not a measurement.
{"formula": "Mn3(PO4)2", "space_group": "P2_1/c", "property": "band gap and magnetic moments under pressure", "method": {"name": "r²SCAN+U (U = 1.7 eV on Mn), from cells of slightly less and more volume with the shape and atoms relaxed, at 0 K", "program": "dft", "known_error": "In our tests of r²SCAN on nine mostly stiff crystals without moments, the gap's dE/d ln V was on average 1.0 eV from the measured one and its dE/dP 7 meV per GPa, though a soft crystal's error per GPa can be many times that, and those tests say nothing of a magnet's slopes."}, "notes": ["The remaining notes are on the crystal's structure and ground state.", "A crystal with this formula and space group has been made, but this one began from another, predicted structure, and needn't have the same arrangement of atoms.", "In our tests on oxides of divalent Mn or Ni, the gap in r²SCAN with a U was mostly too narrow, by up to 1.8 eV.", "r²SCAN+U can choose the wrong magnetic order, or give one to a crystal that really has none."], "caution": "Some of these results are doubtful; see the notes after them.", "values": {"gap_slope_with_pressure_meV_per_GPa": -5.7, "gap_slope_with_log_volume_eV": 0.48, "least_direct_gap_slope_with_log_volume_eV": null, "log_moment_slope_with_log_volume": 0.06, "hydrostatic_bulk_modulus_GPa": 83.5}, "structure": {"cell": {"a": 6.191, "b": 4.895, "c": 10.6, "beta": 90.6}, "sites": [["Mn", "2a", 0, 0, 0], ["Mn", "4e", 0.2658, 0.0134, 0.7174], ["P", "4e", 0.239, 0.5684, 0.8987], ["O", "4e", 0.0364, 0.7167, 0.8387], ["O", "4e", 0.22, 0.2431, 0.3925], ["O", "4e", 0.2476, 0.6757, 0.0352], ["O", "4e", 0.4274, 0.6748, 0.8192]], "relaxed_in": "r²SCAN+U (U = 1.7 eV on Mn)", "starting_structure": "a calculated one from the Materials Project"}, "ground_state": {"method": "r²SCAN+U", "program": "dft", "energy_above_hull_meV_per_atom": 0, "band_gap_eV": 3.62, "magnetic_order": "antiferromagnetic"}, "notes_on_the_results": {"notes": ["With 2% less and more volume (steps of 0.02 in ln V), and the shape and atoms relaxed, in the same magnetic order, the pressure changes by +1.71 and −1.62 GPa, which is a bulk modulus of 83.5 GPa. Each 1% of volume changes a by 0.37%, b by 0.27% and c by 0.35%, and the angles too.", "The r²SCAN+U gap changes by −10 meV when squeezed and by +10 meV when stretched, so dE/d ln V is 0.48 eV and dE/dP is −5.7 meV per GPa.", "The least direct gap changes by +6 meV when squeezed and by −15 meV when stretched. Those make no single slope. The squeezed side alone gives a dE/d ln V of −0.31 eV and the stretched side −0.76, and neither counts as a result.", "The integral of the spin density's size, which is 1.13 μB per atom, changes by −0.12% when squeezed and by +0.12% when stretched, so d ln m/d ln V is 0.06.", "A slope of under 1 eV in the volume is within the method's error, so even its sign is unsure."]}, "run_times": {"this_property": ["r²SCAN+U relaxation in a fixed cell, 7 runs (26 atoms, 120 k-points, spin-polarised): from 44 s (3 steps) to 2.0 min (5 steps) on 16 vCPUs, summing to 10 min.", "r²SCAN+U single point with band energies, 3 runs (26 atoms, 120 k-points, bands at 62 k-points, spin-polarised): 50 to 75 s each on 16 vCPUs (Intel Xeon), summing to 2.9 min.", "Together these used 3.5 vCPU-hours."]}}